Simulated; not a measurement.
{"formula": "K4W2O6S2·3H2O", "space_group": "C2/c", "property": "effective masses", "method": {"name": "r²SCAN without spin–orbit coupling or phonons, as the bare bands' conductivity masses, averaged over each edge's carriers at 300 K", "program": "The DFT code and BoltzTraP2 26.3.1"}, "notes": ["A carrier's mass is the harmonic mean over directions.", "The distance to the next band is the least at one k-point, among the states within 0.1 eV of the edge.", "A density-of-states mass gives the effective density of states at 300 K, and can lie under the conductivity mass where a band isn't parabolic.", "Spin–orbit coupling on its heavy atoms can change the masses markedly.", "Values are capped at 50 mₑ. A heavier mass is only rough, and the interpolation's noise can make it far too light.", "Coordinates of k are in the reciprocal axes of the conventional cell.", "The remaining notes are on the crystal's structure and ground state.", "In a wide-gap oxide of Ti, V, Nb, Ta, Mo or W, the gap in r²SCAN is typically 0 to 15% below the measured edge of absorption, by our tests."], "caution": "Some of these results are doubtful; see the notes after them.", "structure": {"cell": {"a": 9.9, "b": 8.361, "c": 18.52, "beta": 99.3}, "sites": [["K", "8f", 0.0684, 0.1942, 0.0619], ["K", "8f", 0.2074, 0.0128, 0.7858], ["W", "8f", 0.0743, 0.3835, 0.8794], ["O", "4e", 0, 0.2085, 0.25], ["O", "8f", 0.0206, 0.4414, 0.1496], ["O", "8f", 0.1621, 0.41, 0.9696], ["O", "8f", 0.1939, 0.1132, 0.429], ["O", "8f", 0.1986, 0.3422, 0.8237], ["H", "8f", 0.005, 0.2833, 0.2098], ["H", "8f", 0.2397, 0.305, 0.5784], ["H", "8f", 0.2449, 0.0431, 0.4662], ["S", "8f", 0.0663, 0.1729, 0.6233]], "relaxed_in": "r²SCAN", "starting_structure": "a calculated one from the Materials Project"}, "values": {"electron_mass_mₑ": 4.8, "electron_masses_by_direction_mₑ": {"along b": 2.6, "along a": 4.4, "normal to the ab plane": "over 50"}, "electron_density_of_states_mass_mₑ": 5.7, "effective_density_of_conduction_states_at_300_K_per_cm3": 3.5e+20, "conduction_bottom_at": "zone-boundary point k = (0.5, 0.5, 0)", "distance_to_the_next_conduction_band_eV": 0.0, "hole_mass_mₑ": 21, "hole_masses_by_direction_mₑ": {"along a": 13, "along b": 16, "normal to the ab plane": "over 50"}, "hole_density_of_states_mass_mₑ": 15, "effective_density_of_valence_states_at_300_K_per_cm3": 1.5e+21, "valence_top_at": "Γ", "distance_to_the_next_valence_band_eV": 0.0}, "ground_state": {"method": "r²SCAN", "program": "dft", "energy_above_hull_meV_per_atom": 0, "magnetic_order": "none"}, "notes_on_the_results": {"notes": ["Electrons, whose edge lies at the zone-boundary point k = (0.5, 0.5, 0): 2.57 mₑ along b, 4.36 along a and 240 normal to the ab plane, with a harmonic mean of 4.82. Their density-of-states mass, with all bands and valleys, is 5.75 mₑ. At the edge's own wavevector, the next band lies 0.11 eV higher. Among the states within 0.1 eV of the edge, that vertical distance falls to zero.", "Holes, whose edge lies at Γ: 12.8 mₑ along a, 15.9 along b and 600 normal to the ab plane, with a harmonic mean of 21.0. Their density-of-states mass, with all bands and valleys, is 15.5 mₑ. At the edge's own wavevector, the next band lies 0.01 eV lower. Among the states within 0.1 eV of the edge, that vertical distance falls to zero."], "on_the_method": {"known_error": "We have no test on bands as narrow as its electrons' and holes', whose masses depend strongly on the functional, and whose real carriers often hop as small polarons."}}, "run_times": {"this_property": ["r²SCAN single point with band energies, 4 runs (46 atoms, 15 k-points): from 18 s (bands at 30 k-points) to 2.4 min (bands at 320 k-points) on 16 vCPUs (AMD EPYC), summing to 5.8 min.", "BoltzTraP2, band interpolation and Boltzmann transport (46 atoms, 16 bands, 181 irreducible k-points): 5 s on 4 vCPUs (AMD EPYC).", "Together these used 94 vCPU-minutes."]}}